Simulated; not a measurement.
{"formula": "Sr2MnGaO5", "space_group": "Ima2", "property": "surface energy and band edges", "of": {"face": "(3 1 0)", "terminations": ["half a plane of O, with Ga at 0.32 Å beneath it as cut", "half a plane of O, with Sr at 0.22 Å beneath it as cut"]}, "method": {"name": "r²SCAN+U (U = 1.7 eV on Mn) on a slab", "program": "dft"}, "notes": ["The cut leaves half of one plane on each side, and a face that ends in a whole plane can have very different values.", "The cut breaks 20.9 Sr–O (2.45 to 3.11 Å), 6.4 Mn–O (1.92 to 2.39 Å) and 1.6 Ga–O (1.84 Å) bonds per nm², for the two new faces together.", "The slab's two sides differ, so its energy and stress are their means, and any pair of numbers is in the order of the terminations.", "The slab is bare and stoichiometric. A learned potential (PET-OMat) chose its cut and starting positions, from which r²SCAN+U relaxed it, with its middle held.", "The remaining notes are on the crystal's structure and ground state.", "In our tests on oxides, the gap in r²SCAN with a U missed measured ones by 0.5 eV on average, and was about as often too wide as too narrow.", "r²SCAN+U can choose the wrong magnetic order, or give one to a crystal that really has none."], "caution": "Some of these results are doubtful; see the notes after them.", "structure": {"cell": {"a": 16.33, "b": 5.498, "c": 5.355}, "sites": [["Sr", "8c", 0.1122, 0.0134, 0], ["Mn", "4a", 0, 0, 0.5027], ["Ga", "4b", 0.25, 0.5695, 0.9601], ["O", "4b", 0.25, 0.6222, 0.6119], ["O", "8c", 0.0049, 0.7484, 0.7517], ["O", "8c", 0.1457, 0.0423, 0.5196]], "relaxed_in": "r²SCAN+U (U = 1.7 eV on Mn)", "starting_structure": "a measured one from the Crystallography Open Database", "slab": {"atoms": 90, "thickness_A": 19.3, "surface_cell": {"a": 5.35, "b": 11.91, "gamma": 77.0}}}, "values": {"mean_surface_energy_J_per_m2": null, "ionisation_energy_eV": null, "electron_affinity_eV": null}, "ground_state": {"method": "r²SCAN+U", "program": "dft", "energy_above_hull_meV_per_atom": 0, "magnetic_order": "antiferromagnetic"}, "notes_on_the_results": {"notes": ["The slab, or the cell that it's set against, may not have kept the crystal's state of spins and orbitals, since the slab has under a quarter of that cell's gap. So its figures are unreliable, and none is given as a value.", "In the slab's middle, the orbitals that have a U started from the crystal's own filling. Near its faces they went on from a thinner slab's, which had started from that too. The free atoms were slightly shaken. Some or all of the outer Mn ions ended in another filling than the crystal's. The outer ions' other fillings weren't searched, and one may lie lower.", "The remaining notes are on the crystal's structure and ground state.", "Against the structure on which the magnetic orders were first compared, the lowest one's relaxation strains the crystal by up to 2.2% and shifts atoms by up to 0.06 Å."], "on_the_method": {"known_error": "None applies, since it gives no value."}}, "run_times": {"this_property": ["The learned potential PET-OMat, first guess at the structure, which DFT may not use (18 atoms): 8 s on 4 vCPUs (Intel Xeon).", "The learned potential PET-OMat, screening and relaxations of candidate slabs, 5 runs (at most 96 atoms): from 61 s (1 face) to 3.2 min (12 faces) on 16 vCPUs, summing to 9.6 min.", "r²SCAN+U single point, 31 runs (spin-polarised): from 40 s (36 atoms, 30 k-points) to 15 min (90 atoms, 55 k-points, cell with vacuum) on 16 vCPUs (AMD EPYC), summing to 2.1 h.", "r²SCAN+U single point, 4 runs (18 atoms, spin-polarised): from 41 s (48 k-points) to 68 s (56 k-points) on 4 vCPUs (AMD EPYC), summing to 3.8 min.", "r²SCAN+U single point, 4 runs (spin-polarised, cell with vacuum): from 8.7 min (72 atoms, 60 k-points) to 13 min (90 atoms, 55 k-points) on 32 vCPUs (AMD EPYC), summing to 45 min.", "r²SCAN+U relaxation in a fixed cell, 20 runs (spin-polarised): from 24 s (18 atoms, 56 k-points, 5 steps) to 39 min (90 atoms, 28 k-points, cell with vacuum, 16 steps) on 16 vCPUs (AMD EPYC), summing to 2.3 h.", "HSE06 single point with band energies (18 atoms, 32 k-points, bands at 3 k-points, spin-polarised): 76 s on 16 vCPUs (AMD EPYC).", "r²SCAN+U single point with band energies (18 atoms, 32 k-points, bands at 1 k-point, spin-polarised): 26 s on 4 vCPUs (AMD EPYC).", "r²SCAN+U single point with band energies, 2 runs (108 atoms, spin-polarised, cell with vacuum): 5.9 min (6 k-points, bands at 14 k-points) and 12 min (12 k-points, bands at 22 k-points) on 16 vCPUs (AMD EPYC).", "HSE06 single point (36 atoms, 16 k-points, spin-polarised, cell with vacuum): 55 min on 16 vCPUs (AMD EPYC).", "HSE06 single point, 2 runs (72 atoms, spin-polarised, cell with vacuum): 63 min (3 k-points) and 88 min (4 k-points) on 32 vCPUs (AMD EPYC).", "HSE06 single point, unfinished, 2 runs (54 atoms, 8 k-points, spin-polarised, cell with vacuum): 10 to 20 h each on 16 vCPUs (AMD EPYC).", "Together these used 678 vCPU-hours.", "These runs were for 8 cuts of its faces together."]}}